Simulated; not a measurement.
{"kind": "a ferroelectric domain wall's energy and its barrier to moving", "material": "MgS", "phase": "wurtzite (P6₃mc), whose non-polar parent has flat hexagonal layers. That phase is assumed, and needn't be the stable one, nor switch in practice", "condition": "on its own relaxed lattice", "wall": "180° wall on (10-10), the zigzag inversion boundary IDB*", "method": "Plane-wave PAW DFT at 0 K, with no applied field and no zero-point energy, in our DFT code, whose builds are named with the runs below. The main method is r²SCAN+rVV10, on whose forces the structures were relaxed. The periodic cell has 36 sites and two walls, and is 31 Å long. Its first two vectors are the single domain's, and its third was free. The two domains were joined at a plane and relaxed, from 3 starts. The learned potential PET-MAD then relaxed 15 shaken or shifted copies of one wall, and found no other low form that passed our tests. The step is a climbing elastic band of 7 images, on which one wall moves by 3.48 Å to its next like place, everywhere at once. PET-MAD relaxed 4 starting paths, and DFT 1 of them, with steps that the potential proposed. All that was done again in r²SCAN and PBEsol, each from its own relaxed crystal. The values in LDA and HSE06 are single points on the main method's structures, stretched to each one's own lattice, which tend to agree better than separate relaxations would. Our DFT code's energies are on a 3×5×1 k-mesh through Γ, where the relaxations had it shifted, at a cutoff of 330 eV (300 in HSE06). Its search for lower electronic states was on for each of those points, which were closed shells, without spin. A real wall moves far more easily, by small nuclei and with the help of heat.", "numerical_checks": "In a few early wurtzites and PbTiO₃, VASP's wall energies and barriers on the same structures lay within 3% of these. In 19 walls a search three times as wide changed no energy by over 0.1%, and lowered no barrier by over 3.4 mJ/m² (7%). In short cells of 17 wurtzites and PbTiO₃ the RPA's wall energies lay 3 to 14% over r²SCAN's, and its barriers within 9%. In AgI, CuI and CuBr its energies were 25 to 290% higher, and its barriers up to 41%. In nine fluorites its energies lay within 3%, but for the Pbca wall's, which were about 10 mJ/m² (35 to 71%) lower, and its barriers were up to 54% higher. In longer cells GaN's values moved by under 1%, and the energy and barrier of PbTiO₃'s 90° wall by 1.5 and 11%.", "series": ["Domain walls in MgS, on its own relaxed lattice, changing the wall", "The 180° wall on (10-10), the zigzag inversion boundary IDB*, in bulk MgS that is strained across its polar axis, changing the biaxial strain", "The 180° wall on (10-10), the zigzag inversion boundary IDB*, in crystals of the wurtzite family on their own lattices, changing the crystal"], "lab_check": "No measured barrier or binding energy was found, nor any directly measured wall energy, so those are unchecked. The main method met five of six marks on walls' structure and gap, which were set beforehand. At GaN's (10-10) wall one domain's Ga layers lie 7.5 pm along c from the other's N layers, against a measured 8 ± 1 (7% less), and the wall expands by 4.7 pm, against 0 ± 4, which is the miss (1.7% of the planes' spacing; Labat et al., doi:10.1021/acsnano.5b03857). That plane is lower than (11-20), as is seen. The gap there is unchanged within 0.4%, where luminescence suggests a fall of 0.55% (arXiv:1607.04036). That met its mark only barely, so small changes of a gap shouldn't be trusted. In GaN with 31% Sc, the steps between facing columns are 2% larger for the metals, and 15% smaller for N, than those imaged in a film that its authors modelled at that share (arXiv:2312.08645).", "wall_energy_mJ_per_m2": {"r²SCAN+rVV10": 90.6, "r²SCAN": 82.7, "PBEsol": 80.3, "LDA": 89.9, "HSE06": 76.3}, "barrier_to_one_step_mJ_per_m2": {"r²SCAN+rVV10": 190.9, "r²SCAN": 190.2, "PBEsol": 173.1, "LDA": 183.2, "HSE06": 185.8}, "agreement": "The methods agree on the sign of the wall's energy, and span 16% of the largest value. The methods agree on the sign of the barrier, and span 9% of the largest value.", "frame": "The wall lies in the xy plane, with the domain A above it and B below, and a step moves it upwards, so that B grows. From the non-polar parent, A's cations are shifted against its anions towards +x, and B's towards −x, and at a 90° wall both towards +z as well. A row is a line of atoms along x.", "in_r²SCAN+rVV10": {"single_domain": {"lattice_Å": {"a": 4.018, "c": 6.437}, "change_of_polarisation_as_the_wall_passes_by_Berry_phases_µC_per_cm2": 109.3}, "expansion_across_the_wall_pm": 7, "offset_of_A's_cation_lattice_from_B's_along_x_and_y_pm": [104, 0], "rows_across_the_wall": {"columns": "element, height above the wall (Å), shift along x (Å) from the middle of its three anions in the basal plane and the two along c", "rows": ["Mg -5.8 -0.766", "Mg -4.6 -0.772", "Mg -2.3 -0.758", "Mg -1.2 -0.666", "Mg 1.2 0.666", "Mg 2.3 0.758", "Mg 4.6 0.772", "Mg 5.8 0.765", "Mg 8.1 0.767"]}, "bonds_and_charges": {"about": "An ion's neighbours are the counter-ions within 1.27 times the mean of its three shortest bonds.", "in_a_domain": {"Mg": {"ions_by_number_of_neighbours": {"4": 2}, "shortest_mean_longest_bond_Å": [2.443, 2.445, 2.451], "least_and_most_Bader_charge": [1.68, 1.68]}, "S": {"least_and_most_Bader_charge": [-1.68, -1.68]}}, "within_2.9_Å_of_the_wall": {"Mg": {"ions_by_number_of_neighbours": {"4": 4}, "shortest_mean_longest_bond_Å": [2.429, 2.442, 2.472], "least_and_most_Bader_charge": [1.68, 1.68]}, "S": {"least_and_most_Bader_charge": [-1.68, -1.68]}}, "the_same_at_the_top_of_the_step": {"Mg": {"ions_by_number_of_neighbours": {"3": 1, "4": 2}, "shortest_mean_longest_bond_Å": [2.395, 2.429, 2.502], "least_and_most_Bader_charge": [1.68, 1.68]}, "S": {"least_and_most_Bader_charge": [-1.69, -1.68]}}}, "step": {"wall's_area_in_the_cell_Å2": 25.9, "images'_energies_meV": [0, 152, 308, 247, 168, 246, 308, 153, 0], "share_of_the_step's_dipole_by_formal_charges": [0.0, 0.12, 0.28, 0.4, 0.5, 0.6, 0.72, 0.88, 1.0], "furthest_move": "Mg, by 1.00 Å", "order": "The cell's 2 moving rows go one after another.", "field_that_would_tilt_every_image_below_the_start_to_first_order_MV_per_cm": 21.0}}, "in_r²SCAN": {"lattice_Å": {"a": 4.028, "c": 6.456}, "change_of_polarisation_as_the_wall_passes_by_Berry_phases_µC_per_cm2": 108.9}, "in_PBEsol": {"lattice_Å": {"a": 4.026, "c": 6.422}, "change_of_polarisation_as_the_wall_passes_by_Berry_phases_µC_per_cm2": 108.2}, "beyond_DFT": {"about": "Single points in a shorter cell, of 20 atoms, on the main method's structures and lattice. The RPA is on r²SCAN's orbitals, at 570 eV with a screening cutoff of 400 eV, and its convergence wasn't tested. Our DFT code warned of nothing.", "wall_energy_and_barrier_mJ_per_m2": {"RPA": [89, 200], "r²SCAN": [84, 189]}}, "band_edges": {"about": "On the k-mesh, with the potentials lined up in the middles of the domains.", "r²SCAN+rVV10": {"gap_of_a_single_domain_eV": 4.119, "gap_of_the_cell_with_walls_eV": 4.071, "shifts_of_its_valence_and_conduction_edges_eV": [0.06, 0.01]}, "HSE06": {"gap_of_a_single_domain_eV": 4.524, "gap_of_the_cell_with_walls_eV": 4.481, "shifts_of_its_valence_and_conduction_edges_eV": [0.06, 0.01]}}, "structure_in_r²SCAN+rVV10": {"about": "The atoms within 5.5 Å of the plane where the domains were joined, in Å.", "cell": [[6.437, 0.0, 0.0], [0.0, 4.018, 0.0], [0.001, 2.011, 31.455]], "atoms": ["Mg 2.681 0.000 -4.679", "S 0.231 0.000 -4.656", "Mg -0.530 0.000 -2.328", "S 3.460 0.000 -2.362", "Mg 2.686 2.009 -1.233", "S 0.214 2.009 -1.183", "Mg 0.500 2.009 1.247", "S 2.971 2.010 1.197", "Mg 3.715 4.019 2.342", "S -0.275 4.019 2.375", "Mg 0.505 4.018 4.692", "S 2.954 4.019 4.671"]}, "run_times": ["r²SCAN+rVV10 relaxation of the unit cell in our DFT code, with starts or steps proposed by the learned potential PET-MAD, and its Berry phases (4 atoms): 68 s on 8 vCPUs (Intel Xeon).", "r²SCAN+rVV10 relaxations and elastic bands of a clean wall in our DFT code, with starts or steps proposed by the learned potential PET-MAD, 2 runs (20 to 36 atoms): 134 to 189 s each on 16 vCPUs (AMD EPYC, Intel Xeon).", "r²SCAN+rVV10 single points in our DFT code, with a search for lower electronic states (36 atoms): 59 s on 16 vCPUs (Intel Xeon).", "LDA relaxation of the unit cell in our DFT code, with starts or steps proposed by the learned potential PET-MAD, and its Berry phases (4 atoms): 21 s on 8 vCPUs (AMD EPYC).", "LDA single points in our DFT code, with a search for lower electronic states (36 atoms): 11 s on 16 vCPUs (AMD EPYC).", "HSE06 relaxation of the unit cell in our DFT code, with starts or steps proposed by the learned potential PET-MAD (4 atoms): 16 s on 8 vCPUs (AMD EPYC).", "HSE06 single points in our DFT code, with a search for lower electronic states (36 atoms): 525 s on 16 vCPUs (Intel Xeon Platinum 8488C).", "r²SCAN relaxation of the unit cell in our DFT code, with starts or steps proposed by the learned potential PET-MAD, and its Berry phases (4 atoms): 74 s on 8 vCPUs (Intel Xeon).", "r²SCAN relaxations and elastic bands of a clean wall in our DFT code, with starts or steps proposed by the learned potential PET-MAD (36 atoms): 793 s on 16 vCPUs (Intel Xeon).", "r²SCAN single points in our DFT code, with a search for lower electronic states (36 atoms): 16 s on 16 vCPUs (AMD EPYC).", "PBEsol relaxation of the unit cell in our DFT code, with starts or steps proposed by the learned potential PET-MAD, and its Berry phases (4 atoms): 31 s on 8 vCPUs (AMD EPYC).", "PBEsol relaxations and elastic bands of a clean wall in our DFT code, with starts or steps proposed by the learned potential PET-MAD (36 atoms): 179 s on 16 vCPUs (AMD EPYC).", "PBEsol single points in our DFT code, with a search for lower electronic states (36 atoms): 14 s on 16 vCPUs (AMD EPYC).", "single point with r²SCAN, then the RPA, in our DFT code, 3 runs (20 atoms): 36 to 37 s each on one H100."]}